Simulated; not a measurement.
{"formula": "Ag3TaSe4", "space_group": "P-43m", "property": "piezoelectric response", "method": {"name": "r²SCAN+rVV10, from the Berry phases and stresses of strained cells, the Born charges and the vibrations at Γ, at 0 K, with the response to a field in r²SCAN", "program": "dft", "known_error": "In our tests of r²SCAN on three crystals like wurtzite, d₃₃ was 2 to 20% from the measured one, and a soft crystal's coefficients, or those whose electrons' and atoms' parts largely cancel, can be much further off."}, "notes": ["The coefficients are the independent ones of one domain, in Voigt's notation, with x along a and y in the plane of a and b. e is for a held strain, and d for a free crystal. Both change sign in the inverted crystal.", "The values leave out spin–orbit coupling.", "The remaining notes are on the crystal's structure and ground state.", "r²SCAN+rVV10 puts Cu's and Ag's filled d levels too high, so such a compound's gap is typically 0.6 to 1.1 eV too narrow, and can close."], "caution": "Some of these results are doubtful; see the notes after them.", "structure": {"cell": {"a": 6.152}, "sites": [["Ag", "3c", 0, 0.5, 0.5], ["Ta", "1b", 0.5, 0.5, 0.5], ["Se", "4e", 0.2679, 0.2679, 0.2679]], "relaxed_in": "r²SCAN+rVV10", "starting_structure": "a calculated one, made by putting other elements into a structure from the Materials Project or the Crystallography Open Database and relaxing it with the learned potential PET-OMat"}, "values": {"largest_longitudinal_e_C_per_m2": 0.07, "largest_longitudinal_d_pC_per_N": 6.0, "largest_shear_d_pC_per_N": 10.5, "size_of_hydrostatic_d_pC_per_N": 0.0, "largest_longitudinal_g_mV_m_per_N": 122, "largest_thickness_coupling_k2_percent": 0.3, "largest_shear_thickness_coupling_k2_percent": 1.3, "largest_clamped_film_e31f_C_per_m2": 0.1, "largest_harvesting_figure_GPa": 0.2, "e_C_per_m2": {"e14": -0.06}, "d_pC_per_N": {"d14": -10.5}, "elastic_constants_GPa": {"C11": 48.7, "C12": 11.1, "C44": 5.7}}, "ground_state": {"method": "r²SCAN+rVV10", "program": "dft", "energy_above_hull_meV_per_atom": 11, "magnetic_order": "none"}, "notes_on_the_results": {"notes": ["The longitudinal e is largest in size along [111], at −0.07 C/m². Of that, +0.05 comes from the electrons with the atoms held, and −0.12 from the atoms' shifts, to which the vibration at 250 cm⁻¹ (58% Se and 38% Ta, by kinetic energy) gives −0.16.", "A plate's most nearly longitudinal thickness vibration has a coupling k² of up to 0.3%, with the plate's normal along [111]. Along it, the static permittivity with the cell held is 5.5, and the stiffness against stretching is 31 GPa. A shear thickness vibration's k² is up to 1.3%, with the normal along [110]. Its motion is along (x, y, z) = (0.00, 0.00, 1.00), with an e of 0.06 C/m² in size and a stiffness at zero field of 5.7 GPa. The static permittivity along that normal is 5.5.", "In a film that its substrate holds in the plane, the transverse coefficient e₃₁,f, which is the charge on its faces for a stretch in the plane, is up to 0.10 C/m² in size, with the film's normal along (x, y, z) = (0.39, 0.39, 0.84). With that normal, e₃₁,f is +0.10 C/m² for a stretch along (x, y, z) = (0.71, −0.71, 0.00), against +0.03 for one across that. Of the +0.10, −0.07 comes from the electrons with the atoms held, and +0.17 from the atoms' shifts, to which the vibration at 250 cm⁻¹ (58% Se and 38% Ta, by kinetic energy) gives +0.23. The harvesting figure e₃₁,f²/ε is up to 0.20 GPa, with the normal along (x, y, z) = (0.39, 0.39, 0.84), where the film's relative permittivity is 5.6.", "In size, the largest longitudinal d is 6.0 pC/N, along [111]. The largest voltage coefficient g of a plate with electrodes on its faces, which is d over the free crystal's permittivity, both along its normal, is 122 mV m/N, along [111]. The largest shear coefficient of any cut is 10.5 pC/N in size, with the field along [001], and the shear in the plane normal to the field. The crystal isn't polar, so an equal pressure on all sides gives no polarisation.", "No total e here reaches 0.1 C/m², and two programs' values can differ by 0.02 C/m², so e and the figures that follow from it are rough."]}, "run_times": {"this_property": ["r²SCAN+rVV10 finite-difference Γ-point phonons with their ground state (8 atoms, 54 k-points): 17 s on 16 vCPUs (AMD EPYC).", "r²SCAN DFPT permittivity and Born charges with their ground state (8 atoms, 54 k-points, further k-points of its own for the field's response): 26 s on 4 vCPUs (AMD EPYC).", "r²SCAN+rVV10 single point with Berry-phase polarisation, 3 runs (8 atoms, 4×4×4 k-mesh): 7 to 19 s each on 4 vCPUs, summing to 44 s.", "Together these used 9.2 vCPU-minutes."]}}